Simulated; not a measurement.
{"formula": "AgBi5S8", "space_group": "F-43m", "property": "relaxed structure and formation energy", "method": {"name": "r²SCAN+rVV10", "program": "dft", "known_error": "On compounds with a large volume per atom in our tests, it missed measured formation enthalpies by 0.06 eV per atom and volumes by 1.7% on average. Its competing phases and elements may have used any of our builds. Put on one zero, their energies agreed within 0.13 meV per atom in nine of ten, but about one magnetic run in fifty ended in another state."}, "notes": ["A learned potential took the relaxation's first steps, and DFT finished it. No distortion of lower symmetry was looked for, except any that an order of spins or orbitals brings, so the crystal may be unstable against one.", "The values with spin–orbit coupling rest on a further run, with no atom moved. All the others leave it out. In our tests on four compounds of Pb, formation energies lay 0.12 eV per atom below measured enthalpies on average without the coupling, and 0.03 below with it.", "The hull is built from a list of measured and predicted phases of these elements, in the same method. Most of those were relaxed by a learned potential and then loosely by DFT, which in a few left the potential's cell as it was.", "In our tests the cohesive energies of 22 transition metals missed by 0.4 eV per atom on average, and a compound carries its elements' errors in proportion.", "Without spin–orbit coupling, which lowers free atoms of Tl, Pb, Bi and Po, the cohesive energy is too high.", "A label such as Bi1 counts that element's sites, in the structure's order.", "The formation energy is relative to fcc Ag, rhombohedral Bi and orthorhombic S₈.", "Our list of phases has no other structure of this formula, so none was compared.", "r²SCAN+rVV10 puts Cu's and Ag's filled d levels too high, so such a compound's gap is typically 0.6 to 1.1 eV too narrow, and can close.", "With spin–orbit coupling a gap in r²SCAN+rVV10 is usually too narrow, so it needn't be nearer the real one than the gap without."], "values": {"formation_energy_eV_per_atom": -0.355, "energy_above_hull_meV_per_atom": 65, "cohesive_energy_eV_per_atom": 3.25, "band_gap_eV": 1.74, "gap_is_direct": false, "least_direct_gap_eV": 1.85, "density_g_per_cm3": 6.06, "volume_Å3_per_atom": 27.59, "magnetic_order": "none", "formation_energy_with_spin_orbit_eV_per_atom": -0.237, "band_gap_with_spin_orbit_eV": 1.19, "least_direct_gap_with_spin_orbit_eV": 1.3, "dimensions_of_bonding": 3, "is_polar": false, "nearest_neighbours_Å": {"Ag–S": 2.6, "Bi–S": 2.66}, "neighbours": {"Ag": "4 S at 2.60 Å [AgS₄ tetrahedron]", "Bi1": "4 S at 2.66 Å [BiS₄ tetrahedron]", "Bi2": "6 S (3 at 2.78 and 3 at 2.86 Å) [BiS₆ octahedron, angles 84 to 93°]", "S1": "4 Bi (1 at 2.66 and 3 at 2.86 Å)", "S2": "1 Ag at 2.60 Å and 3 Bi at 2.78 Å"}, "shortest_distances_of_other_pairs_Å": {"Bi–Bi": 3.94}, "lowest_mixture_of_other_formulas": [{"formula": "AgBi3S5", "space_group": "C2/m", "share_of_atoms": 0.643, "formation_energy_eV_per_atom": -0.4, "structure_is_from": "the Materials Project"}, {"formula": "Bi2S3", "space_group": "Pnma", "share_of_atoms": 0.357, "formation_energy_eV_per_atom": -0.454, "structure_is_from": "the Materials Project"}], "energy_above_that_mixture_meV_per_atom": 65}, "structure": {"cell": {"a": 11.561}, "sites": [["Ag", "4a", 0, 0, 0], ["Bi", "4c", 0.25, 0.25, 0.25], ["Bi", "16e", 0.6295, 0.6295, 0.6295], ["S", "16e", 0.3829, 0.3829, 0.3829], ["S", "16e", 0.87, 0.87, 0.87]], "relaxed_in": "r²SCAN+rVV10", "before_relaxation": {"source": "a calculated one from the Alexandria database", "space_group": "F-43m", "cell": {"a": 11.691}, "sites": [["Ag", "4a", 0, 0, 0], ["Bi", "4c", 0.25, 0.25, 0.25], ["Bi", "16e", 0.6294, 0.6294, 0.6294], ["S", "16e", 0.3828, 0.3828, 0.3828], ["S", "16e", 0.8691, 0.8691, 0.8691]]}}, "notes_on_the_results": {"notes": ["Through its 4 S, Ag shares corners with 12 Bi. Through its 4 S, Bi1 shares corners with 12 Bi (Bi–S–Bi 121°). Through its 6 S, Bi2 shares edges with 6 Bi, and corners with 3 Ag and 3 Bi (Bi–S–Bi 121°).", "The relaxed crystal is itself among the listed phases, one from Alexandria.", "No moments survive from a start with parallel spins.", "The band gap is indirect, from a point near k = (0.6, 0.5, 0) to L. At their nearest, the two edges' k-points lie 0.28 Å⁻¹ apart. The least direct gap lies at L. Here k is in the reciprocal axes of the conventional cell."]}, "run_times": {"relaxation_and_ground_state": ["The learned potential PET-MAD, first guess at the structure, which DFT may not use (14 atoms): 10 s on 4 vCPUs (Intel Xeon).", "r²SCAN+rVV10 single point, 3 runs (14 atoms): from 9 s (16 k-points) to 16 s (5×5×5 k-mesh) on 4 vCPUs (AMD EPYC), summing to 41 s.", "r²SCAN+rVV10 relaxation (14 atoms, 3×3×3 k-mesh, 5 steps): 19 s on 4 vCPUs (AMD EPYC).", "r²SCAN+rVV10 single point with band energies (14 atoms, 3×3×3 k-mesh, bands at 22 k-points): 23 s on 4 vCPUs (AMD EPYC).", "r²SCAN+rVV10 single point with band energies (14 atoms, 3×3×3 k-mesh, bands at 33 k-points): 13 s on 16 vCPUs (AMD EPYC).", "r²SCAN+rVV10+SOC single point with band energies, 2 runs (14 atoms, 16 k-points): 15 s (with a search for the band edges over many further k-points) and 18 s (bands at 8 k-points) on 16 vCPUs (AMD EPYC).", "Together these used 18 vCPU-minutes."]}}